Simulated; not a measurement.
{"formula": "La2MnPd4As3", "space_group": "P-4m2", "property": "magnetic moments under pressure", "method": {"name": "r²SCAN, from cells of slightly less and more volume with the shape and atoms relaxed, at 0 K", "program": "dft", "known_error": "In our tests of r²SCAN on three strongly magnetic metals, the net moment's fall with pressure was within 12% of the measured one in two of them, but three times too small in YFe₂, and in 29 crystals whose d ln m/d ln V was 1 or more, another meta-GGA found no magnetic order in half, and typically differed by a factor of two in the rest."}, "notes": ["The remaining notes are on the crystal's structure and ground state.", "r²SCAN can give a metal moments that are too large, or that the real one lacks, and can choose the wrong order."], "structure": {"cell": {"a": 4.311, "c": 10.558}, "sites": [["La", "2g", 0, 0.5, 0.2641], ["Mn", "1a", 0, 0, 0], ["Pd", "1c", 0.5, 0.5, 0.5], ["Pd", "1d", 0, 0, 0.5], ["Pd", "2g", 0, 0.5, 0.8694], ["As", "1b", 0.5, 0.5, 0], ["As", "2g", 0, 0.5, 0.6353]], "relaxed_in": "r²SCAN", "starting_structure": "a calculated one from the Alexandria database"}, "values": {"log_moment_slope_with_log_volume": 0.24, "hydrostatic_bulk_modulus_GPa": 109}, "ground_state": {"method": "r²SCAN", "program": "dft", "energy_above_hull_meV_per_atom": 87, "magnetic_order": "antiferromagnetic"}, "notes_on_the_results": {"notes": ["With 2% less and more volume (steps of 0.02 in ln V), and the shape and atoms relaxed, in the same magnetic order, the pressure changes by +2.29 and −2.07 GPa, which is a bulk modulus of 109 GPa. Each 1% of volume changes a by 0.33% and c by 0.34%.", "The integral of the spin density's size, which is 0.48 μB per atom, changes by −0.49% when squeezed and by +0.46% when stretched, so d ln m/d ln V is 0.24."]}, "run_times": {"this_property": ["r²SCAN relaxation in a fixed cell, 5 runs (20 atoms, 243 k-points, spin-polarised): from 2.0 min (3 steps) to 4.1 min (4 steps) on 16 vCPUs (Intel Xeon), summing to 14 min."]}}